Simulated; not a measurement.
{"formula": "ScNiSn", "space_group": "P-62m", "property": "surface energy and work function", "of": {"face": "(1 1 -2 0)", "terminations": ["2 Sc, with Sn at 0.52 Å beneath it as cut", "Sc, with 3 Ni at 0.75 Å beneath it as cut"]}, "method": {"name": "r²SCAN on a slab", "program": "dft", "known_error": "In our r²SCAN tests, work functions were 0.2 eV too low on average and up to 0.7 (37 faces of 16 crystals), and five elements' mean surface energies within 21% of measurement; compounds' are untested."}, "notes": ["The slab has no spin, so any moment that Ni would take up at the face is left out.", "The surface stress is rough: in our test on one face of a metal, it went from 0.8 to 1.9 N/m with the mesh and the thickness.", "The slab's two sides differ, so its energy and stress are their means, and any pair of numbers is in the order of the terminations.", "The slab is bare and stoichiometric. A learned potential (PET-OMat) chose its cut and starting positions, from which r²SCAN relaxed it, with its middle held. A reconstruction may have been missed, and no other thickness was tried.", "The values leave out spin–orbit coupling."], "values": {"mean_surface_energy_J_per_m2": 1.55, "work_function_eV": [3.73, 3.78], "mean_tensile_surface_stress_averaged_over_directions_N_per_m": 0.3, "outer_atoms_move_out_from_slab_middle_A": [{"Sc": -0.38}, {"Sc": -0.26}]}, "structure": {"cell": {"a": 7.188, "c": 3.529}, "sites": [["Sc", "3f", 0.396, 0, 0], ["Ni", "1a", 0, 0, 0], ["Ni", "2d", "1/3", "2/3", 0.5], ["Sn", "3g", 0.7297, 0, 0.5]], "relaxed_in": "r²SCAN", "starting_structure": "a calculated one from the Materials Project", "slab": {"atoms": 27, "thickness_A": 10.8, "surface_cell": {"a": 3.53, "b": 12.45, "gamma": 90.0}}}, "ground_state": {"method": "r²SCAN", "program": "dft", "energy_above_hull_meV_per_atom": 0, "magnetic_order": "none"}, "notes_on_the_results": {"notes": ["The cut breaks 18.2 Sc–Sn (3.08 Å), 15.9 Sc–Ni (2.82 to 2.85 Å) and 9.1 Ni–Sn (2.62 to 2.65 Å) bonds per nm², for the two new faces together."]}, "run_times": {"this_property": ["The learned potential PET-OMat, first guess at the structure, which DFT may not use (9 atoms): 10 s on 4 vCPUs (AMD EPYC).", "The learned potential PET-OMat, screening and relaxations of candidate slabs, 3 runs (at most 112 atoms): from 72 s (1 face) to 3.4 min (10 faces) on 16 vCPUs, summing to 6.0 min.", "r²SCAN relaxation in a fixed cell, 3 runs (cell with vacuum): from 52 s (27 atoms, 66 k-points, 4 steps) to 2.5 min (45 atoms, 25 k-points, 5 steps) on 16 vCPUs (Intel Xeon), summing to 4.5 min.", "r²SCAN single point, 3 runs (cell with vacuum): from 72 s (27 atoms, 128 k-points) to 4.7 min (45 atoms, 49 k-points) on 16 vCPUs (Intel Xeon), summing to 7.2 min.", "r²SCAN single point, 3 runs (9 atoms): from 2.8 min (1,274 k-points) to 3.1 min (1,520 k-points) on 4 vCPUs (Intel Xeon), summing to 8.9 min.", "Together these used 5.3 vCPU-hours.", "These runs were for 3 cuts of its faces together."]}}